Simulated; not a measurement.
{"formula": "Mg2Sn", "space_group": "Fm-3m", "property": "Seebeck coefficient against doping and temperature", "of": {"carriers": "electrons"}, "method": {"name": "Boltzmann equation at a constant relaxation time, on r²SCAN's bands with spin–orbit coupling", "program": "The DFT code and BoltzTraP2 26.3.1", "known_error": "In our tests on six undoped semimetals at 300 K, it had the wrong sign in four, and missed the measured coefficients by 9 to 177 μV/K. In later tests with the DFT code on ScAs and WSi₂, whose bands overlap by over 1 eV, it had the right signs, and missed their small coefficients by up to 7 μV/K. In our tests on 18 doped crystals with gaps under 1 eV in r²SCAN, it missed 76 measured coefficients by 24 μV/K in the median, and nine in ten by under 100."}, "notes": ["BoltzTraP2 interpolated the bands from 200 k-points that symmetry leaves distinct, and misses further points near the edges by about 1 meV.", "The undoped values hang on the gap, and the coefficient above all on the assumption that electrons and holes have the same relaxation time.", "Each mass is that of one parabolic band with as many electrons and the same conductivity or Seebeck coefficient. Those are of the electrons alone, and count the undoped crystal's own among them.", "While one sign of carrier conducts, the coefficient depends on how the relaxation time changes with energy, and not on its length. The second set of values has scattering in proportion to the density of states, which in doped crystals missed measurements by more, nearly always falling short, and sometimes had the wrong sign.", "Doping only moves the Fermi level in the static crystal's bands, which is crude at 10²¹ per cm³. Phonon drag and polarons are left out, and whether the crystal can be so doped or so heated isn't calculated.", "The remaining notes are on the crystal's structure and ground state.", "With spin–orbit coupling a gap in r²SCAN is usually too narrow, so it needn't be nearer the real one than the gap without."], "caution": "Some of these results are doubtful; see the notes after them.", "structure": {"cell": {"a": 6.76}, "sites": [["Mg", "8c", 0.25, 0.25, 0.25], ["Sn", "4a", 0, 0, 0]], "relaxed_in": "r²SCAN", "starting_structure": "a measured one from the Crystallography Open Database"}, "values": {"net_doping_per_cm3": [1e+18, 1e+19, 1e+20, 1e+21], "seebeck_coefficient_microvolt_per_K": {"300 K": [-70, -174, -100, -43], "600 K": [-52, -93, -173, -82], "900 K": [-58, -75, -175, -114]}, "seebeck_coefficient_with_scattering_by_density_of_states_microvolt_per_K": {"300 K": [-24, -104, -46, -26], "600 K": [-11, -32, -84, -48], "900 K": [-11, -19, -75, -68]}, "conductivity_over_relaxation_time_1e18_per_ohm_m_s": {"300 K": [0.9, 1.4, 10, 95], "600 K": [3.8, 4.0, 10, 95], "900 K": [8.7, 8.9, 13, 96]}, "undoped_seebeck_coefficient_microvolt_per_K": {"300 K": -45, "600 K": -47, "900 K": -56}, "undoped_seebeck_coefficient_with_scattering_by_density_of_states_microvolt_per_K": {"300 K": -8, "600 K": -8, "900 K": -10}, "undoped_conductivity_over_relaxation_time_1e18_per_ohm_m_s": {"300 K": 0.89, "600 K": 3.8, "900 K": 8.7}, "undoped_carriers_of_each_sign_per_cm3": {"300 K": 4.2e+18, "600 K": 2e+19, "900 K": 5e+19}, "fermi_level_above_the_conduction_band_bottom_eV": {"300 K": [-0.02, 0.01, 0.11, 0.36], "600 K": [-0.03, -0.02, 0.08, 0.35], "900 K": [-0.03, -0.03, 0.05, 0.34]}, "conductivity_mass_in_electron_masses": {"300 K": [0.24, 0.25, 0.28, 0.3], "600 K": [0.27, 0.27, 0.29, 0.3], "900 K": [0.29, 0.29, 0.29, 0.3]}, "seebeck_mass_in_electron_masses": {"300 K": [0.63, 0.64, 0.78, 1.4], "600 K": [0.83, 0.84, 0.94, 1.4], "900 K": [1.0, 1.1, 1.1, 1.4]}, "highest_power_factor_over_relaxation_time_1e10_W_per_m_K2_s": {"300 K": 18, "600 K": 63, "900 K": 120}, "doping_at_that_power_factor_per_cm3": {"300 K": 1e+21, "600 K": 1e+21, "900 K": 1e+21}, "seebeck_coefficient_at_that_power_factor_microvolt_per_K": {"300 K": -44, "600 K": -82, "900 K": -114}, "with_a_coefficient_of_at_least_100_microvolt_per_K": {"highest_power_factor_over_relaxation_time_1e10_W_per_m_K2_s": {"300 K": 10, "600 K": 60}, "doping_at_that_power_factor_per_cm3": {"300 K": 1e+20, "600 K": 6e+20}, "seebeck_coefficient_at_that_power_factor_microvolt_per_K": {"300 K": -100, "600 K": -100}}, "gap_of_these_bands_eV": 0.04}, "ground_state": {"method": "r²SCAN", "program": "dft", "energy_above_hull_meV_per_atom": 0, "magnetic_order": "none"}, "notes_on_the_results": {"notes": ["The undoped crystal's own electrons and holes change the coefficient by 10 μV/K or more up to 10¹⁹ per cm³ at 300 K, up to 10²⁰ at 600 K and up to 10²⁰ at 900 K, and the second set's often at heavier doping and lower temperature too. Those values hang on the gap, and on giving electrons and holes the same relaxation time. r²SCAN usually makes a gap too narrow. HSE06 gives these bands a gap of 0.03 eV.", "The bands have a gap of 0.04 eV, against a gap of 0.20 eV without spin–orbit coupling. A narrow gap or an overlap can change much with the method, and these results with it.", "Within 0.3 eV of their bottom, the conduction bands have minima at X (3 valleys) and at X (3 valleys, 0.22 eV higher). Valleys with a barrier of under 15 meV between them count as one.", "The highest power factor is sought among the dopings of 10¹⁷ to 10²¹ per cm³ that give the coefficient the carriers' own sign, and leave the Fermi level within 0.5 eV of the gap. At 600 and 900 K it is still rising at one of those limits. At 300 and 600 K its coefficient is under 100 μV/K in size, so the carriers' own conduction of heat would leave a poor thermoelectric.", "The remaining notes are on the crystal's structure and ground state.", "In r²SCAN, a gap as narrow as this crystal's is often half the real one, or less."]}, "run_times": {"this_property": ["r²SCAN+SOC single point with band energies, 4 runs (3 atoms, 6×6×6 k-mesh): from 6 s (bands at 17 k-points) to 14 s (bands at 113 k-points) on 4 vCPUs (AMD EPYC), summing to 39 s.", "BoltzTraP2, band interpolation and Boltzmann transport (3 atoms, 5 bands, 200 irreducible k-points): 17 s on 4 vCPUs (AMD EPYC).", "BoltzTraP2, band interpolation and search for valleys (3 atoms, 5 bands, 200 irreducible k-points): 21 s on 4 vCPUs (AMD EPYC).", "Together these used 5.1 vCPU-minutes."]}}